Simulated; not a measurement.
{"formula": "Sc3TiO6", "space_group": "P-1", "property": "Bader charges", "method": {"name": "r²SCAN+U (U = 1.4 eV on Ti), with Bader's analysis of the density", "program": "our DFT code", "known_error": "In our tests on over 100 crystals, our DFT code's and VASP's mean charges of an element differed by 0.01 e in the median, and by about 0.3 e at most, in perchlorates, where our DFT code's match a calculation with all the electrons."}, "notes": ["A Bader charge is not an oxidation state: in a salt it's usually smaller, and in an alloy it also counts how the atoms share the space.", "Our own script averages the atoms' charges, and gives any maximum of the density on a bond between two like atoms of a non-metal or metalloid to those atoms.", "The remaining notes are on the crystal's structure and ground state.", "The crystal's structure is within 0.1 Å of space group R-3.", "r²SCAN+U can choose the wrong magnetic order, or give one to a crystal that really has none.", "A U can give moments to a compound with one d electron that really has none, as it does the metal SrVO₃, and VO₂, whose ions really pair.", "With a U, an order of the d orbitals can distort a crystal far more than it really does."], "caution": "The crystal's structure or ground state is in some doubt; see the notes after the results.", "values": {"mean_charges_e": {"Sc": 2.09, "Ti": 2.05, "O": -1.39}, "mean_basin_volumes_Å3": {"Sc": 8.7, "Ti": 8.1, "O": 13.8}}, "structure": {"cell": {"a": 6.137, "b": 6.177, "c": 6.183, "alpha": 92.14, "beta": 92.21, "gamma": 91.6}, "sites": [["Sc", "2i", 0.0604, 0.5714, 0.7547], ["Sc", "2i", 0.2471, 0.9408, 0.4324], ["Sc", "2i", 0.4313, 0.2492, 0.9384], ["Ti", "1a", 0, 0, 0], ["Ti", "1h", 0.5, 0.5, 0.5], ["O", "2i", 0.0347, 0.9005, 0.684], ["O", "2i", 0.0985, 0.3133, 0.9634], ["O", "2i", 0.1914, 0.5869, 0.4256], ["O", "2i", 0.3105, 0.9667, 0.0961], ["O", "2i", 0.4081, 0.5748, 0.8143], ["O", "2i", 0.4253, 0.1859, 0.5923]], "relaxed_in": "r²SCAN+U (U = 1.4 eV on Ti)", "starting_structure": "a calculated one from the Alexandria database"}, "ground_state": {"method": "r²SCAN+U", "program": "our DFT code", "energy_above_hull_meV_per_atom": 4, "magnetic_order": "ferromagnetic", "kind_of_order_is_decided_in_this_method": false}, "notes_on_the_results": {"notes": ["The remaining notes are on the crystal's structure and ground state.", "The crystal's relaxation began in space group R-3 with 20 atoms in the primitive cell, and didn't keep that symmetry.", "The magnetic order is undecided, since the lowest states are too close to rank with confidence.", "The gap depends on the order: in r²SCAN+U and on the same k-points, another state, with opposed spins and no net moment, has a gap that is 0.16 eV wider."]}, "run_times": {"this_property": ["Our DFT code, r²SCAN+U single point with Bader charges (20 atoms, 180 k-points, spin-polarised): 77 s on 16 vCPUs (AMD EPYC)."]}}